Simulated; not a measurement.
{"material": "amorphous Mg₀.₆Ti₀.₄O₁.₄ on GaN", "family": "amorphous insulators on GaN and silicon carbide", "design": {"channel": "GaN", "host": "Mg", "guest": "Ti", "share": 0.4, "nitrogen": 0}, "what": "one periodic stack of amorphous Mg₀.₆Ti₀.₄O₁.₄ and GaN(0001), with two interfaces", "formula": "Ga120Mg30Ti20H18N120O79", "method": "Quenched from the melt with the learned potential PET-MAD, and partly relaxed in r²SCAN with the channel's inner planes held. The barriers use this stack's line-up, HSE06 edges for the channel, and dielectric-dependent PBE0 edges for the vibrating glass. The channel is two mirrored halves, whose backs are capped with hydrogen and face each other across a gap.", "check_against_measurements": {"summary": "Barriers for holes were compared with 18 photoemission values from three groups, mostly of simple oxides on GaN. A change of insulator within one group's values was 0.63 eV off, against 1.03 eV for predicting no change, but among the metal oxides alone it was hardly better than predicting no change. Barriers for electrons failed the same check (1.6 eV off, no better than no change), and oxynitrides, the interface's own dipole and the other properties are unchecked.", "properties": {"barrier for holes": {"bar": "missed, with an error in a change of 0.63 eV, where 0.5 was allowed and predicting no change gives 1.03", "least_change_taken_as_resolved": "0.65 eV"}}, "failed": {"barrier for electrons": "an error in a change of 1.63 eV, against a bar of 0.50 and 1.60 for predicting no change"}}, "known_limit": "Against 12 measured cases on GaN and SiC, ten of this method's conduction edges were within about 0.8 eV, as often high as low. MgO's was about 3 eV too low, and that of an oxide of Al and Ti 1.5 eV too high. So a change in the barrier for electrons between insulators was no better than predicting none.", "caveats": ["By our own rule, a cell is partly crystallised if its cations' strongest Bragg peak is over half a perfect crystal's. Glassy ones have 0.15 to 0.4 of it, and some lie between.", "The hybrid's gaps of these glasses can miss those of real films by about 2 eV either way. Silica's is 9.9 eV against a measured 8.9 (Afanas'ev and Stesmans, 2000), and MgO's barriers on GaN are 2.3 eV for holes and 0.1 for electrons, against a measured 1.2 and 2.8 (Supardan and colleagues, 2019)."], "why_null": "On GaN, this method put the conduction edge about 3 eV too low for MgO, and 1.5 eV too high for an oxide of Al and Ti, so it gives no barrier for electrons for insulators like those.", "against_photoemission": "This very pair wasn't compared. In the check's MgO on GaN, the insulator's conduction edge over the channel's valence edge is 2.91 eV below one group's measured value, and the barrier for holes is 1.12 eV above one group's measured value. This design may miss by another amount.", "quench_ps": 13.8, "partly_crystallised": false, "strongest_bragg_peak_of_the_cations": 0.363, "barriers_ev": {"electrons": null, "holes": 1.465}, "r2scan_gap_at_one_k_point_ev": 2.265, "largest_force_left_ev_angstrom": 0.044, "structure_from_learned_potential": {"lattice_angstrom": [[9.567, 5.524, 0.0], [-9.567, 5.524, 0.0], [0.0, 0.0, 45.751]], "sites_fractional": [["Ga", 0.0035, 0.5043, 0.6127], ["Ga", 0.1698, 0.8399, 0.6117], ["Ga", 0.0056, 0.0044, 0.6133], ["Ga", 0.1695, 0.3384, 0.6135], ["Ga", 0.3359, 0.6708, 0.6129], ["Ga", 0.3362, 0.1715, 0.6133], ["Ga", 0.5041, 0.5033, 0.6134], ["Ga", 0.6689, 0.8375, 0.612], ["Ga", 0.5044, 0.0027, 0.6136], ["Ga", 0.6697, 0.3375, 0.6142], ["Ga", 0.8364, 0.6684, 0.614], ["Ga", 0.8353, 0.1697, 0.6137], ["N", 0.1695, 0.6711, 0.5987], ["N", 0.3389, 0.0061, 0.599], ["N", 0.1699, 0.1722, 0.5993], ["N", 0.3377, 0.5041, 0.5992], ["N", 0.5022, 0.8363, 0.5985], ["N", 0.5034, 0.3368, 0.5994], ["N", 0.6705, 0.6702, 0.5995], ["N", 0.8379, 0.0045, 0.5995], ["N", 0.6693, 0.1711, 0.5995], ["N", 0.8352, 0.5023, 0.5993], ["N", 0.0001, 0.8349, 0.5987], ["N", 0.0014, 0.3354, 0.5994], ["Ga", 0.1671, 0.6671, 0.5564], ["Ga", 0.3345, 0.0011, 0.5566], ["Ga", 0.1671, 0.1674, 0.5567], ["Ga", 0.3341, 0.5005, 0.5567], ["Ga", 0.5, 0.8337, 0.5563], ["Ga", 0.5006, 0.3337, 0.5568], ["Ga", 0.6673, 0.6669, 0.5568], ["Ga", 0.8344, 0.0009, 0.5567], ["Ga", 0.667, 0.1674, 0.5569], ["Ga", 0.8333, 0.5002, 0.5568], ["Ga", 0.9995, 0.8332, 0.5565], ["Ga", 0.0001, 0.3333, 0.5568], ["N", 0.0, 0.5, 0.5425], ["N", 0.1667, 0.8333, 0.5425], ["N", 0.0, 0.0, 0.5425], ["N", 0.1667, 0.3333, 0.5425], ["N", 0.3333, 0.6667, 0.5425], ["N", 0.3333, 0.1667, 0.5425], ["N", 0.5, 0.5, 0.5425], ["N", 0.6667, 0.8333, 0.5425], ["N", 0.5, 0.0, 0.5425], ["N", 0.6667, 0.3333, 0.5425], ["N", 0.8333, 0.6667, 0.5425], ["N", 0.8333, 0.1667, 0.5425], ["Ga", 0.0, 0.5, 0.4997], ["Ga", 0.1667, 0.8333, 0.4997], ["Ga", 0.0, 0.0, 0.4997], ["Ga", 0.1667, 0.3333, 0.4997], ["Ga", 0.3333, 0.6667, 0.4997], ["Ga", 0.3333, 0.1667, 0.4997], ["Ga", 0.5, 0.5, 0.4997], ["Ga", 0.6667, 0.8333, 0.4997], ["Ga", 0.5, 0.0, 0.4997], ["Ga", 0.6667, 0.3333, 0.4997], ["Ga", 0.8333, 0.6667, 0.4997], ["Ga", 0.8333, 0.1667, 0.4997], ["N", 0.1667, 0.6667, 0.4857], ["N", 0.3333, 1.0, 0.4857], ["N", 0.1667, 0.1667, 0.4857], ["N", 0.3333, 0.5, 0.4857], ["N", 0.5, 0.8333, 0.4857], ["N", 0.5, 0.3333, 0.4857], ["N", 0.6667, 0.6667, 0.4857], ["N", 0.8333, 1.0, 0.4857], ["N", 0.6667, 0.1667, 0.4857], ["N", 0.8333, 0.5, 0.4857], ["N", 0.0, 0.8333, 0.4857], ["N", 1.0, 0.3333, 0.4857], ["Ga", 0.1667, 0.6667, 0.443], ["Ga", 0.3333, 1.0, 0.443], ["Ga", 0.1667, 0.1667, 0.443], ["Ga", 0.3333, 0.5, 0.443], ["Ga", 0.5, 0.8333, 0.443], ["Ga", 0.5, 0.3333, 0.443], ["Ga", 0.6667, 0.6667, 0.443], ["Ga", 0.8333, 1.0, 0.443], ["Ga", 0.6667, 0.1667, 0.443], ["Ga", 0.8333, 0.5, 0.443], ["Ga", 0.0, 0.8333, 0.443], ["Ga", 1.0, 0.3333, 0.443], ["N", 0.0, 0.5, 0.429], ["N", 0.1667, 0.8333, 0.429], ["N", 0.0, 0.0, 0.429], ["N", 0.1667, 0.3333, 0.429], ["N", 0.3333, 0.6667, 0.429], ["N", 0.3333, 0.1667, 0.429], ["N", 0.5, 0.5, 0.429], ["N", 0.6667, 0.8333, 0.429], ["N", 0.5, 0.0, 0.429], ["N", 0.6667, 0.3333, 0.429], ["N", 0.8333, 0.6667, 0.429], ["N", 0.8333, 0.1667, 0.429], ["Ga", 0.0, 0.5, 0.3862], ["Ga", 0.1667, 0.8333, 0.3862], ["Ga", 0.0, 0.0, 0.3862], ["Ga", 0.1667, 0.3333, 0.3862], ["Ga", 0.3333, 0.6667, 0.3862], ["Ga", 0.3333, 0.1667, 0.3862], ["Ga", 0.5, 0.5, 0.3862], ["Ga", 0.6667, 0.8333, 0.3862], ["Ga", 0.5, 0.0, 0.3862], ["Ga", 0.6667, 0.3333, 0.3862], ["Ga", 0.8333, 0.6667, 0.3862], ["Ga", 0.8333, 0.1667, 0.3862], ["N", 0.1667, 0.6667, 0.3722], ["N", 0.3333, 1.0, 0.3722], ["N", 0.1667, 0.1667, 0.3722], ["N", 0.3333, 0.5, 0.3722], ["N", 0.5, 0.8333, 0.3722], ["N", 0.5, 0.3333, 0.3722], ["N", 0.6667, 0.6667, 0.3722], ["N", 0.8333, 1.0, 0.3722], ["N", 0.6667, 0.1667, 0.3722], ["N", 0.8333, 0.5, 0.3722], ["N", 0.0, 0.8333, 0.3722], ["N", 1.0, 0.3333, 0.3722], ["H", 0.3333, 1.0, 0.3499], ["H", 0.1667, 0.1667, 0.3499], ["H", 0.3333, 0.5, 0.3499], ["H", 0.5, 0.8333, 0.3499], ["H", 0.6667, 0.6667, 0.3499], ["H", 0.6667, 0.1667, 0.3499], ["H", 0.8333, 0.5, 0.3499], ["H", 0.0, 0.8333, 0.3499], ["H", 1.0, 0.3333, 0.3499], ["Ga", 0.9972, 0.4975, 0.0001], ["Ga", 0.1661, 0.8333, 0.9971], ["Ga", 0.9979, 0.9989, 0.0003], ["Ga", 0.1619, 0.3272, 0.0007], ["Ga", 0.334, 0.6648, 0.0072], ["Ga", 0.3276, 0.1639, 0.0012], ["Ga", 0.4996, 0.4914, 0.9957], ["Ga", 0.6639, 0.8274, 0.9998], ["Ga", 0.4966, 0.0005, 0.9978], ["Ga", 0.6681, 0.3334, 0.0022], ["Ga", 0.8338, 0.6636, 0.0018], ["Ga", 0.8285, 0.1621, 0.9997], ["N", 0.1661, 0.6662, 0.0132], ["N", 0.3291, 0.9965, 0.0136], ["N", 0.1627, 0.1641, 0.0156], ["N", 0.3347, 0.4964, 0.0125], ["N", 0.4989, 0.8343, 0.0138], ["N", 0.4971, 0.3298, 0.0136], ["N", 0.6619, 0.6581, 0.0135], ["N", 0.8296, 0.9959, 0.0144], ["N", 0.6628, 0.1629, 0.0144], ["N", 0.8357, 0.4998, 0.0158], ["N", 0.0012, 0.8323, 0.0136], ["N", 0.997, 0.3317, 0.014], ["Ga", 0.1647, 0.6672, 0.057], ["Ga", 0.3329, 0.9993, 0.0561], ["Ga", 0.1659, 0.1657, 0.0574], ["Ga", 0.3342, 0.4975, 0.0569], ["Ga", 0.5022, 0.8362, 0.0571], ["Ga", 0.4996, 0.3333, 0.0564], ["Ga", 0.6656, 0.665, 0.0562], ["Ga", 0.8334, 0.9999, 0.0566], ["Ga", 0.6663, 0.1658, 0.0566], ["Ga", 0.8338, 0.5001, 0.0576], ["Ga", 0.0008, 0.8339, 0.0564], ["Ga", 0.999, 0.3327, 0.0565], ["N", 0.0, 0.5, 0.0708], ["N", 0.1667, 0.8333, 0.0708], ["N", 0.0, 0.0, 0.0708], ["N", 0.1667, 0.3333, 0.0708], ["N", 0.3333, 0.6667, 0.0708], ["N", 0.3333, 0.1667, 0.0708], ["N", 0.5, 0.5, 0.0708], ["N", 0.6667, 0.8333, 0.0708], ["N", 0.5, 0.0, 0.0708], ["N", 0.6667, 0.3333, 0.0708], ["N", 0.8333, 0.6667, 0.0708], ["N", 0.8333, 0.1667, 0.0708], ["Ga", 0.0, 0.5, 0.1135], ["Ga", 0.1667, 0.8333, 0.1135], ["Ga", 0.0, 0.0, 0.1135], ["Ga", 0.1667, 0.3333, 0.1135], ["Ga", 0.3333, 0.6667, 0.1135], ["Ga", 0.3333, 0.1667, 0.1135], ["Ga", 0.5, 0.5, 0.1135], ["Ga", 0.6667, 0.8333, 0.1135], ["Ga", 0.5, 0.0, 0.1135], ["Ga", 0.6667, 0.3333, 0.1135], ["Ga", 0.8333, 0.6667, 0.1135], ["Ga", 0.8333, 0.1667, 0.1135], ["N", 0.1667, 0.6667, 0.1275], ["N", 0.3333, 1.0, 0.1275], ["N", 0.1667, 0.1667, 0.1275], ["N", 0.3333, 0.5, 0.1275], ["N", 0.5, 0.8333, 0.1275], ["N", 0.5, 0.3333, 0.1275], ["N", 0.6667, 0.6667, 0.1275], ["N", 0.8333, 1.0, 0.1275], ["N", 0.6667, 0.1667, 0.1275], ["N", 0.8333, 0.5, 0.1275], ["N", 0.0, 0.8333, 0.1275], ["N", 1.0, 0.3333, 0.1275], ["Ga", 0.1667, 0.6667, 0.1703], ["Ga", 0.3333, 1.0, 0.1703], ["Ga", 0.1667, 0.1667, 0.1703], ["Ga", 0.3333, 0.5, 0.1703], ["Ga", 0.5, 0.8333, 0.1703], ["Ga", 0.5, 0.3333, 0.1703], ["Ga", 0.6667, 0.6667, 0.1703], ["Ga", 0.8333, 1.0, 0.1703], ["Ga", 0.6667, 0.1667, 0.1703], ["Ga", 0.8333, 0.5, 0.1703], ["Ga", 0.0, 0.8333, 0.1703], ["Ga", 1.0, 0.3333, 0.1703], ["N", 0.0, 0.5, 0.1843], ["N", 0.1667, 0.8333, 0.1843], ["N", 0.0, 0.0, 0.1843], ["N", 0.1667, 0.3333, 0.1843], ["N", 0.3333, 0.6667, 0.1843], ["N", 0.3333, 0.1667, 0.1843], ["N", 0.5, 0.5, 0.1843], ["N", 0.6667, 0.8333, 0.1843], ["N", 0.5, 0.0, 0.1843], ["N", 0.6667, 0.3333, 0.1843], ["N", 0.8333, 0.6667, 0.1843], ["N", 0.8333, 0.1667, 0.1843], ["Ga", 0.0, 0.5, 0.2271], ["Ga", 0.1667, 0.8333, 0.2271], ["Ga", 0.0, 0.0, 0.2271], ["Ga", 0.1667, 0.3333, 0.2271], ["Ga", 0.3333, 0.6667, 0.2271], ["Ga", 0.3333, 0.1667, 0.2271], ["Ga", 0.5, 0.5, 0.2271], ["Ga", 0.6667, 0.8333, 0.2271], ["Ga", 0.5, 0.0, 0.2271], ["Ga", 0.6667, 0.3333, 0.2271], ["Ga", 0.8333, 0.6667, 0.2271], ["Ga", 0.8333, 0.1667, 0.2271], ["N", 0.1667, 0.6667, 0.2411], ["N", 0.3333, 1.0, 0.2411], ["N", 0.1667, 0.1667, 0.2411], ["N", 0.3333, 0.5, 0.2411], ["N", 0.5, 0.8333, 0.2411], ["N", 0.5, 0.3333, 0.2411], ["N", 0.6667, 0.6667, 0.2411], ["N", 0.8333, 1.0, 0.2411], ["N", 0.6667, 0.1667, 0.2411], ["N", 0.8333, 0.5, 0.2411], ["N", 0.0, 0.8333, 0.2411], ["N", 1.0, 0.3333, 0.2411], ["H", 0.3333, 1.0, 0.2634], ["H", 0.1667, 0.1667, 0.2634], ["H", 0.3333, 0.5, 0.2634], ["H", 0.5, 0.8333, 0.2634], ["H", 0.6667, 0.6667, 0.2634], ["H", 0.6667, 0.1667, 0.2634], ["H", 0.8333, 0.5, 0.2634], ["H", 0.0, 0.8333, 0.2634], ["H", 1.0, 0.3333, 0.2634], ["O", 0.0329, 0.4057, 0.7017], ["O", 0.1723, 0.6915, 0.698], ["O", 0.6728, 0.679, 0.699], ["O", 0.2721, 0.9002, 0.8059], ["Mg", 0.9997, 0.8374, 0.9357], ["O", 0.5415, 0.6802, 0.7509], ["O", 0.4927, 0.3972, 0.8751], ["O", 0.6913, 0.992, 0.7539], ["O", 0.8007, 0.4678, 0.7049], ["O", 0.4564, 0.8295, 0.8034], ["O", 0.4953, 0.2046, 0.9199], ["Ti", 0.2243, 0.219, 0.7483], ["Mg", 0.985, 0.0131, 0.7222], ["O", 0.1065, 0.6675, 0.8574], ["Mg", 0.3513, 0.5491, 0.7382], ["O", 0.0219, 0.994, 0.653], ["Mg", 0.8138, 0.9833, 0.9432], ["Ti", 0.7397, 0.3906, 0.7424], ["O", 0.038, 0.7202, 0.7481], ["Mg", 0.6559, 0.182, 0.9429], ["O", 0.5253, 0.4612, 0.8185], ["Mg", 0.3321, 0.3402, 0.6785], ["O", 0.7073, 0.9955, 0.9033], ["O", 0.0926, 0.9198, 0.8391], ["Mg", 0.5087, 0.8891, 0.8886], ["O", 0.3302, 0.0009, 0.6959], ["O", 0.3409, 0.5535, 0.8614], ["O", 0.5138, 0.9983, 0.6539], ["O", 0.1514, 0.013, 0.9139], ["O", 0.3315, 0.515, 0.6971], ["O", 0.3753, 0.8961, 0.7494], ["O", 0.5167, 0.5066, 0.6542], ["O", 0.8175, 0.9722, 0.6993], ["O", 0.9319, 0.7258, 0.8036], ["O", 0.7045, 0.3587, 0.963], ["O", 0.818, 0.1558, 0.9599], ["O", 0.0407, 0.8792, 0.7007], ["Mg", 0.3276, 0.0221, 0.9387], ["Ti", 0.8535, 0.1837, 0.8966], ["Ti", 0.1591, 0.1682, 0.9378], ["O", 0.8232, 0.3137, 0.9154], ["Mg", 0.0583, 0.5592, 0.7291], ["O", 0.4373, 0.9664, 0.8608], ["O", 0.6535, 0.1283, 0.7008], ["Mg", 0.293, 0.3598, 0.871], ["O", 0.7183, 0.5319, 0.761], ["Ti", 0.8354, 0.5029, 0.9383], ["O", 0.5177, 0.355, 0.6992], ["Mg", 0.8438, 0.8342, 0.6729], ["Ti", 0.7704, 0.8594, 0.8818], ["O", 0.6704, 0.8446, 0.6526], ["O", 0.8182, 0.8208, 0.9166], ["O", 0.1813, 0.1994, 0.8451], ["O", 0.3212, 0.7552, 0.9039], ["Ti", 0.5526, 0.3496, 0.8418], ["Mg", 0.5445, 0.6185, 0.8453], ["Mg", 0.5457, 0.5397, 0.7789], ["Mg", 0.0204, 0.6862, 0.6721], ["Mg", 0.1154, 0.0384, 0.8735], ["Mg", 0.2014, 0.8619, 0.7247], ["Mg", 0.9902, 0.1665, 0.8342], ["O", 0.8437, 0.9904, 0.81], ["O", 0.5477, 0.8535, 0.7048], ["O", 0.9197, 0.9911, 0.8649], ["Mg", 0.8753, 0.1206, 0.7755], ["O", 0.1687, 0.8319, 0.9563], ["O", 0.3342, 0.177, 0.654], ["O", 0.9953, 0.0003, 0.9598], ["Mg", 0.3351, 0.8407, 0.6732], ["O", 0.6076, 0.83, 0.8569], ["O", 0.8391, 0.6634, 0.655], ["O", 0.6707, 0.3449, 0.6552], ["O", 0.8438, 0.6555, 0.9611], ["Mg", 0.8513, 0.3441, 0.6768], ["Mg", 0.5012, 0.6711, 0.6744], ["Mg", 0.2376, 0.0918, 0.8149], ["O", 0.2957, 0.3007, 0.9118], ["O", 0.2929, 0.1591, 0.9614], ["Mg", 0.8853, 0.8447, 0.8279], ["O", 0.8161, 0.1637, 0.6544], ["Ti", 0.49, 0.3591, 0.9198], ["O", 0.3549, 0.3971, 0.7592], ["O", 0.1327, 0.6421, 0.8016], ["O", 0.6494, 0.079, 0.818], ["O", 0.1761, 0.8545, 0.6517], ["Ti", 0.6712, 0.8058, 0.7277], ["O", 0.1227, 0.4915, 0.9063], ["O", 0.6615, 0.8123, 0.9608], ["O", 0.7594, 0.7051, 0.8609], ["O", 0.2231, 0.5942, 0.7574], ["O", 0.9023, 0.4247, 0.7566], ["O", 0.963, 0.6417, 0.9121], ["Ti", 0.4602, 0.0085, 0.8247], ["Ti", 0.1802, 0.0164, 0.6768], ["Ti", 0.2236, 0.6096, 0.8788], ["O", 0.1997, 0.1617, 0.7066], ["Ti", 0.8874, 0.7084, 0.7644], ["O", 0.7378, 0.404, 0.8463], ["Mg", 0.0595, 0.4575, 0.7841], ["O", 0.9542, 0.2814, 0.8033], ["O", 0.6907, 0.501, 0.9141], ["Mg", 0.5023, 0.1648, 0.6769], ["Ti", 0.5689, 0.0303, 0.7364], ["O", 0.8472, 0.8388, 0.7485], ["O", 0.6359, 0.7267, 0.8067], ["Ti", 0.6542, 0.4913, 0.6801], ["O", 0.005, 0.5095, 0.9592], ["Mg", 0.8015, 0.2741, 0.8288], ["Mg", 0.6797, 0.661, 0.9427], ["Ti", 0.3013, 0.7668, 0.7804], ["Ti", 0.1731, 0.5014, 0.6768], ["O", 0.1825, 0.3651, 0.6534], ["Mg", 0.0128, 0.3468, 0.9403], ["O", 0.0101, 0.5101, 0.6529], ["O", 0.4881, 0.0182, 0.9585], ["Ti", 0.1039, 0.7625, 0.8256], ["O", 0.2296, 0.0993, 0.7722], ["O", 0.9968, 0.1786, 0.9147], ["O", 0.0384, 0.1669, 0.7512], ["O", 0.4422, 0.1714, 0.8257], ["O", 0.338, 0.6767, 0.6533], ["O", 0.6126, 0.2037, 0.7513], ["Mg", 0.8183, 0.5707, 0.878], ["O", 0.1468, 0.3078, 0.9611], ["Mg", 0.1425, 0.6682, 0.9312], ["Ti", 0.6928, 0.0064, 0.6767], ["Ti", 0.6479, 0.8873, 0.8164], ["O", 0.5117, 0.4802, 0.9551], ["O", 0.893, 0.2328, 0.8599]]}, "structure_after_r2scan": {"lattice_angstrom": [[9.567, 5.524, 0.0], [-9.567, 5.524, 0.0], [0.0, 0.0, 45.751]], "sites_fractional": [["Ga", 0.0037, 0.5036, 0.6127], ["Ga", 0.17, 0.8392, 0.6117], ["Ga", 0.006, 0.0035, 0.6133], ["Ga", 0.1696, 0.3377, 0.6135], ["Ga", 0.336, 0.67, 0.6129], ["Ga", 0.3362, 0.1707, 0.6134], ["Ga", 0.5041, 0.5027, 0.6132], ["Ga", 0.669, 0.8369, 0.612], ["Ga", 0.5047, 0.0019, 0.6136], ["Ga", 0.6696, 0.3367, 0.614], ["Ga", 0.8366, 0.6677, 0.614], ["Ga", 0.8354, 0.1689, 0.6137], ["N", 0.1699, 0.6707, 0.5988], ["N", 0.3392, 0.0057, 0.5992], ["N", 0.1703, 0.1716, 0.5994], ["N", 0.3379, 0.5036, 0.5993], ["N", 0.5024, 0.8357, 0.5986], ["N", 0.5034, 0.3362, 0.5995], ["N", 0.6707, 0.6696, 0.5995], ["N", 0.8382, 0.004, 0.5996], ["N", 0.6696, 0.1704, 0.5996], ["N", 0.8354, 0.5017, 0.5994], ["N", 0.0006, 0.8343, 0.5987], ["N", 0.0017, 0.3349, 0.5995], ["Ga", 0.1672, 0.6672, 0.5564], ["Ga", 0.3346, 0.0011, 0.5567], ["Ga", 0.1672, 0.1675, 0.5568], ["Ga", 0.3341, 0.5005, 0.5567], ["Ga", 0.5, 0.8337, 0.5564], ["Ga", 0.5005, 0.3336, 0.5568], ["Ga", 0.6674, 0.6669, 0.5568], ["Ga", 0.8344, 0.0009, 0.5568], ["Ga", 0.6669, 0.1673, 0.5569], ["Ga", 0.8334, 0.5002, 0.5568], ["Ga", 0.9995, 0.8331, 0.5565], ["Ga", 0.0001, 0.3333, 0.5568], ["N", 0.0, 0.5, 0.5425], ["N", 0.1667, 0.8333, 0.5425], ["N", 0.0, 0.0, 0.5425], ["N", 0.1667, 0.3333, 0.5425], ["N", 0.3333, 0.6667, 0.5425], ["N", 0.3333, 0.1667, 0.5425], ["N", 0.5, 0.5, 0.5425], ["N", 0.6667, 0.8333, 0.5425], ["N", 0.5, 0.0, 0.5425], ["N", 0.6667, 0.3333, 0.5425], ["N", 0.8333, 0.6667, 0.5425], ["N", 0.8333, 0.1667, 0.5425], ["Ga", 0.0, 0.5, 0.4997], ["Ga", 0.1667, 0.8333, 0.4997], ["Ga", 0.0, 0.0, 0.4997], ["Ga", 0.1667, 0.3333, 0.4997], ["Ga", 0.3333, 0.6667, 0.4997], ["Ga", 0.3333, 0.1667, 0.4997], ["Ga", 0.5, 0.5, 0.4997], ["Ga", 0.6667, 0.8333, 0.4997], ["Ga", 0.5, 0.0, 0.4997], ["Ga", 0.6667, 0.3333, 0.4997], ["Ga", 0.8333, 0.6667, 0.4997], ["Ga", 0.8333, 0.1667, 0.4997], ["N", 0.1667, 0.6667, 0.4857], ["N", 0.3333, 1.0, 0.4857], ["N", 0.1667, 0.1667, 0.4857], ["N", 0.3333, 0.5, 0.4857], ["N", 0.5, 0.8333, 0.4857], ["N", 0.5, 0.3333, 0.4857], ["N", 0.6667, 0.6667, 0.4857], ["N", 0.8333, 1.0, 0.4857], ["N", 0.6667, 0.1667, 0.4857], ["N", 0.8333, 0.5, 0.4857], ["N", 0.0, 0.8333, 0.4857], ["N", 1.0, 0.3333, 0.4857], ["Ga", 0.1667, 0.6667, 0.443], ["Ga", 0.3333, 1.0, 0.443], ["Ga", 0.1667, 0.1667, 0.443], ["Ga", 0.3333, 0.5, 0.443], ["Ga", 0.5, 0.8333, 0.443], ["Ga", 0.5, 0.3333, 0.443], ["Ga", 0.6667, 0.6667, 0.443], ["Ga", 0.8333, 1.0, 0.443], ["Ga", 0.6667, 0.1667, 0.443], ["Ga", 0.8333, 0.5, 0.443], ["Ga", 0.0, 0.8333, 0.443], ["Ga", 1.0, 0.3333, 0.443], ["N", 0.0, 0.5, 0.429], ["N", 0.1667, 0.8333, 0.429], ["N", 0.0, 0.0, 0.429], ["N", 0.1667, 0.3333, 0.429], ["N", 0.3333, 0.6667, 0.429], ["N", 0.3333, 0.1667, 0.429], ["N", 0.5, 0.5, 0.429], ["N", 0.6667, 0.8333, 0.429], ["N", 0.5, 0.0, 0.429], ["N", 0.6667, 0.3333, 0.429], ["N", 0.8333, 0.6667, 0.429], ["N", 0.8333, 0.1667, 0.429], ["Ga", 0.0, 0.5, 0.3862], ["Ga", 0.1667, 0.8333, 0.3862], ["Ga", 0.0, 0.0, 0.3862], ["Ga", 0.1667, 0.3333, 0.3862], ["Ga", 0.3333, 0.6667, 0.3862], ["Ga", 0.3333, 0.1667, 0.3862], ["Ga", 0.5, 0.5, 0.3862], ["Ga", 0.6667, 0.8333, 0.3862], ["Ga", 0.5, 0.0, 0.3862], ["Ga", 0.6667, 0.3333, 0.3862], ["Ga", 0.8333, 0.6667, 0.3862], ["Ga", 0.8333, 0.1667, 0.3862], ["N", 0.1667, 0.6667, 0.3722], ["N", 0.3333, 1.0, 0.3722], ["N", 0.1667, 0.1667, 0.3722], ["N", 0.3333, 0.5, 0.3722], ["N", 0.5, 0.8333, 0.3722], ["N", 0.5, 0.3333, 0.3722], ["N", 0.6667, 0.6667, 0.3722], ["N", 0.8333, 1.0, 0.3722], ["N", 0.6667, 0.1667, 0.3722], ["N", 0.8333, 0.5, 0.3722], ["N", 0.0, 0.8333, 0.3722], ["N", 1.0, 0.3333, 0.3722], ["H", 0.3333, 1.0, 0.3499], ["H", 0.1667, 0.1667, 0.3499], ["H", 0.3333, 0.5, 0.3499], ["H", 0.5, 0.8333, 0.3499], ["H", 0.6667, 0.6667, 0.3499], ["H", 0.6667, 0.1667, 0.3499], ["H", 0.8333, 0.5, 0.3499], ["H", 0.0, 0.8333, 0.3499], ["H", 1.0, 0.3333, 0.3499], ["Ga", 0.9961, 0.4972, 0.9999], ["Ga", 0.165, 0.8329, 0.997], ["Ga", 0.9968, 0.9984, 0.0001], ["Ga", 0.1603, 0.3264, 0.0004], ["Ga", 0.3334, 0.6651, 0.0069], ["Ga", 0.3263, 0.1636, 0.0008], ["Ga", 0.4985, 0.4914, 0.9958], ["Ga", 0.6631, 0.8275, 0.9999], ["Ga", 0.4952, 0.0005, 0.998], ["Ga", 0.667, 0.333, 0.002], ["Ga", 0.8324, 0.6632, 0.0016], ["Ga", 0.8273, 0.1616, 0.9998], ["N", 0.1652, 0.6659, 0.0131], ["N", 0.3277, 0.9964, 0.0135], ["N", 0.1617, 0.1638, 0.0154], ["N", 0.3333, 0.496, 0.0123], ["N", 0.4983, 0.8344, 0.0138], ["N", 0.4962, 0.3295, 0.0135], ["N", 0.661, 0.6579, 0.0136], ["N", 0.8294, 0.9959, 0.0144], ["N", 0.6621, 0.1631, 0.0145], ["N", 0.8347, 0.4995, 0.0155], ["N", 0.0001, 0.8318, 0.0135], ["N", 0.9961, 0.3315, 0.0139], ["Ga", 0.1646, 0.6672, 0.0569], ["Ga", 0.3326, 0.9994, 0.056], ["Ga", 0.1657, 0.1657, 0.0572], ["Ga", 0.334, 0.4974, 0.0567], ["Ga", 0.502, 0.8362, 0.057], ["Ga", 0.4994, 0.3331, 0.0563], ["Ga", 0.6656, 0.665, 0.0562], ["Ga", 0.8334, 1.0, 0.0565], ["Ga", 0.6661, 0.1659, 0.0566], ["Ga", 0.8336, 0.5001, 0.0574], ["Ga", 0.0006, 0.8338, 0.0562], ["Ga", 0.9989, 0.3327, 0.0564], ["N", 0.0, 0.5, 0.0708], ["N", 0.1667, 0.8333, 0.0708], ["N", 0.0, 0.0, 0.0708], ["N", 0.1667, 0.3333, 0.0708], ["N", 0.3333, 0.6667, 0.0708], ["N", 0.3333, 0.1667, 0.0708], ["N", 0.5, 0.5, 0.0708], ["N", 0.6667, 0.8333, 0.0708], ["N", 0.5, 0.0, 0.0708], ["N", 0.6667, 0.3333, 0.0708], ["N", 0.8333, 0.6667, 0.0708], ["N", 0.8333, 0.1667, 0.0708], ["Ga", 0.0, 0.5, 0.1135], ["Ga", 0.1667, 0.8333, 0.1135], ["Ga", 0.0, 0.0, 0.1135], ["Ga", 0.1667, 0.3333, 0.1135], ["Ga", 0.3333, 0.6667, 0.1135], ["Ga", 0.3333, 0.1667, 0.1135], ["Ga", 0.5, 0.5, 0.1135], ["Ga", 0.6667, 0.8333, 0.1135], ["Ga", 0.5, 0.0, 0.1135], ["Ga", 0.6667, 0.3333, 0.1135], ["Ga", 0.8333, 0.6667, 0.1135], ["Ga", 0.8333, 0.1667, 0.1135], ["N", 0.1667, 0.6667, 0.1275], ["N", 0.3333, 1.0, 0.1275], ["N", 0.1667, 0.1667, 0.1275], ["N", 0.3333, 0.5, 0.1275], ["N", 0.5, 0.8333, 0.1275], ["N", 0.5, 0.3333, 0.1275], ["N", 0.6667, 0.6667, 0.1275], ["N", 0.8333, 1.0, 0.1275], ["N", 0.6667, 0.1667, 0.1275], ["N", 0.8333, 0.5, 0.1275], ["N", 0.0, 0.8333, 0.1275], ["N", 1.0, 0.3333, 0.1275], ["Ga", 0.1667, 0.6667, 0.1703], ["Ga", 0.3333, 1.0, 0.1703], ["Ga", 0.1667, 0.1667, 0.1703], ["Ga", 0.3333, 0.5, 0.1703], ["Ga", 0.5, 0.8333, 0.1703], ["Ga", 0.5, 0.3333, 0.1703], ["Ga", 0.6667, 0.6667, 0.1703], ["Ga", 0.8333, 1.0, 0.1703], ["Ga", 0.6667, 0.1667, 0.1703], ["Ga", 0.8333, 0.5, 0.1703], ["Ga", 0.0, 0.8333, 0.1703], ["Ga", 1.0, 0.3333, 0.1703], ["N", 0.0, 0.5, 0.1843], ["N", 0.1667, 0.8333, 0.1843], ["N", 0.0, 0.0, 0.1843], ["N", 0.1667, 0.3333, 0.1843], ["N", 0.3333, 0.6667, 0.1843], ["N", 0.3333, 0.1667, 0.1843], ["N", 0.5, 0.5, 0.1843], ["N", 0.6667, 0.8333, 0.1843], ["N", 0.5, 0.0, 0.1843], ["N", 0.6667, 0.3333, 0.1843], ["N", 0.8333, 0.6667, 0.1843], ["N", 0.8333, 0.1667, 0.1843], ["Ga", 0.0, 0.5, 0.2271], ["Ga", 0.1667, 0.8333, 0.2271], ["Ga", 0.0, 0.0, 0.2271], ["Ga", 0.1667, 0.3333, 0.2271], ["Ga", 0.3333, 0.6667, 0.2271], ["Ga", 0.3333, 0.1667, 0.2271], ["Ga", 0.5, 0.5, 0.2271], ["Ga", 0.6667, 0.8333, 0.2271], ["Ga", 0.5, 0.0, 0.2271], ["Ga", 0.6667, 0.3333, 0.2271], ["Ga", 0.8333, 0.6667, 0.2271], ["Ga", 0.8333, 0.1667, 0.2271], ["N", 0.1667, 0.6667, 0.2411], ["N", 0.3333, 1.0, 0.2411], ["N", 0.1667, 0.1667, 0.2411], ["N", 0.3333, 0.5, 0.2411], ["N", 0.5, 0.8333, 0.2411], ["N", 0.5, 0.3333, 0.2411], ["N", 0.6667, 0.6667, 0.2411], ["N", 0.8333, 1.0, 0.2411], ["N", 0.6667, 0.1667, 0.2411], ["N", 0.8333, 0.5, 0.2411], ["N", 0.0, 0.8333, 0.2411], ["N", 1.0, 0.3333, 0.2411], ["H", 0.3333, 1.0, 0.2634], ["H", 0.1667, 0.1667, 0.2634], ["H", 0.3333, 0.5, 0.2634], ["H", 0.5, 0.8333, 0.2634], ["H", 0.6667, 0.6667, 0.2634], ["H", 0.6667, 0.1667, 0.2634], ["H", 0.8333, 0.5, 0.2634], ["H", 0.0, 0.8333, 0.2634], ["H", 1.0, 0.3333, 0.2634], ["O", 0.0329, 0.4043, 0.7016], ["O", 0.172, 0.69, 0.6981], ["O", 0.673, 0.6773, 0.6988], ["O", 0.2676, 0.8939, 0.8059], ["Mg", 0.995, 0.8346, 0.9355], ["O", 0.54, 0.6759, 0.7507], ["O", 0.4877, 0.3929, 0.8751], ["O", 0.6879, 0.9882, 0.754], ["O", 0.8021, 0.4676, 0.7045], ["O", 0.4512, 0.8198, 0.8035], ["O", 0.4908, 0.2009, 0.9194], ["Ti", 0.222, 0.2153, 0.7481], ["Mg", 0.9841, 0.0092, 0.7221], ["O", 0.1012, 0.6634, 0.8579], ["Mg", 0.3493, 0.5456, 0.7383], ["O", 0.022, 0.9918, 0.653], ["Mg", 0.8113, 0.9818, 0.9426], ["Ti", 0.738, 0.3876, 0.7416], ["O", 0.0389, 0.7182, 0.7483], ["Mg", 0.6527, 0.1786, 0.9425], ["O", 0.5179, 0.4564, 0.8183], ["Mg", 0.3321, 0.3379, 0.6786], ["O", 0.7015, 0.9924, 0.9032], ["O", 0.0857, 0.914, 0.8383], ["Mg", 0.5045, 0.8846, 0.8876], ["O", 0.3306, 0.9985, 0.6961], ["O", 0.3362, 0.5493, 0.8614], ["O", 0.5139, 0.9966, 0.654], ["O", 0.146, 0.01, 0.9135], ["O", 0.3318, 0.5136, 0.6972], ["O", 0.3737, 0.8921, 0.7498], ["O", 0.5168, 0.5049, 0.6542], ["O", 0.8166, 0.9698, 0.6995], ["O", 0.9265, 0.717, 0.8032], ["O", 0.7008, 0.3553, 0.9627], ["O", 0.8146, 0.1532, 0.96], ["O", 0.0412, 0.8781, 0.7009], ["Mg", 0.3235, 0.0196, 0.9385], ["Ti", 0.8481, 0.1787, 0.8958], ["Ti", 0.1549, 0.1652, 0.9374], ["O", 0.819, 0.3085, 0.915], ["Mg", 0.0562, 0.5568, 0.7289], ["O", 0.4285, 0.9606, 0.8607], ["O", 0.6532, 0.126, 0.701], ["Mg", 0.2883, 0.3553, 0.8707], ["O", 0.7162, 0.5276, 0.7606], ["Ti", 0.8306, 0.5004, 0.938], ["O", 0.5192, 0.3545, 0.6994], ["Mg", 0.843, 0.8329, 0.6727], ["Ti", 0.7653, 0.8535, 0.8812], ["O", 0.6703, 0.8437, 0.6526], ["O", 0.8133, 0.8183, 0.9165], ["O", 0.1759, 0.195, 0.8449], ["O", 0.3187, 0.75, 0.9039], ["Ti", 0.5453, 0.3446, 0.8415], ["Mg", 0.5399, 0.6152, 0.8445], ["Mg", 0.5448, 0.5348, 0.7783], ["Mg", 0.0201, 0.6842, 0.672], ["Mg", 0.1092, 0.0316, 0.8727], ["Mg", 0.2011, 0.859, 0.7246], ["Mg", 0.9837, 0.1609, 0.8337], ["O", 0.8398, 0.9876, 0.8096], ["O", 0.5474, 0.851, 0.7046], ["O", 0.9142, 0.9866, 0.8647], ["Mg", 0.8721, 0.1167, 0.7748], ["O", 0.1652, 0.8296, 0.9562], ["O", 0.3343, 0.1748, 0.6542], ["O", 0.992, 0.9976, 0.9597], ["Mg", 0.3354, 0.8389, 0.6732], ["O", 0.6039, 0.8262, 0.8565], ["O", 0.8388, 0.6622, 0.655], ["O", 0.67, 0.3434, 0.6551], ["O", 0.8393, 0.6534, 0.961], ["Mg", 0.8521, 0.3434, 0.6765], ["Mg", 0.5012, 0.6694, 0.6743], ["Mg", 0.2315, 0.0865, 0.8143], ["O", 0.292, 0.2985, 0.9118], ["O", 0.2902, 0.1572, 0.9612], ["Mg", 0.8742, 0.8345, 0.8263], ["O", 0.8154, 0.1623, 0.6545], ["Ti", 0.4854, 0.3554, 0.9198], ["O", 0.3511, 0.393, 0.7593], ["O", 0.1301, 0.6364, 0.802], ["O", 0.642, 0.0721, 0.8179], ["O", 0.1761, 0.8527, 0.6518], ["Ti", 0.6697, 0.8019, 0.7274], ["O", 0.1176, 0.4874, 0.9062], ["O", 0.6603, 0.8115, 0.961], ["O", 0.7546, 0.6994, 0.8607], ["O", 0.2192, 0.5889, 0.7574], ["O", 0.9, 0.422, 0.7562], ["O", 0.9577, 0.6388, 0.9123], ["Ti", 0.4531, 0.0027, 0.8246], ["Ti", 0.1801, 0.0136, 0.6766], ["Ti", 0.2194, 0.6056, 0.8788], ["O", 0.2006, 0.1602, 0.7067], ["Ti", 0.8854, 0.7034, 0.7639], ["O", 0.7296, 0.3971, 0.846], ["Mg", 0.0551, 0.4524, 0.7839], ["O", 0.9477, 0.2761, 0.803], ["O", 0.6863, 0.4968, 0.9139], ["Mg", 0.5024, 0.1624, 0.6769], ["Ti", 0.5663, 0.0272, 0.7364], ["O", 0.8461, 0.8348, 0.7485], ["O", 0.6403, 0.7245, 0.8069], ["Ti", 0.654, 0.4892, 0.6796], ["O", 0.0013, 0.506, 0.959], ["Mg", 0.7942, 0.2681, 0.828], ["Mg", 0.6762, 0.6598, 0.9425], ["Ti", 0.297, 0.7605, 0.7802], ["Ti", 0.1738, 0.4995, 0.6767], ["O", 0.1827, 0.3631, 0.6535], ["Mg", 0.006, 0.3416, 0.9401], ["O", 0.0107, 0.509, 0.6529], ["O", 0.4847, 0.0183, 0.9589], ["Ti", 0.0985, 0.7562, 0.8255], ["O", 0.2263, 0.0935, 0.7717], ["O", 0.9907, 0.1735, 0.9147], ["O", 0.0364, 0.163, 0.7512], ["O", 0.435, 0.1655, 0.826], ["O", 0.3373, 0.6747, 0.6534], ["O", 0.6111, 0.2016, 0.7513], ["Mg", 0.8121, 0.5643, 0.8774], ["O", 0.1411, 0.3037, 0.961], ["Mg", 0.1379, 0.6648, 0.9309], ["Ti", 0.6921, 0.0046, 0.6766], ["Ti", 0.6437, 0.8834, 0.8155], ["O", 0.5091, 0.4792, 0.9552], ["O", 0.8878, 0.2299, 0.8594]]}, "definitions": "The barrier for holes is the channel's valence edge less the insulator's, and that for electrons is the insulator's conduction edge less the channel's. By our own rule, the glass's valence edge passes over one filled level for every 20 anions, which in oxides usually puts it 0.2 to 0.7 eV under the highest, and with nitrogen can put it further. Its conduction edge passes over up to as many empty levels that are spread over fewer than ten atoms.", "run_times": ["r²SCAN and HSE06 on the channel's crystal (4 atoms): 11 s on 16 vCPUs (Intel Xeon).", "melt, quench and vibrations of the glass with PET-MAD, 6 runs (120 atoms): 4,976 to 8,808 s each on 4 vCPUs (AMD EPYC).", "r²SCAN relaxation of the glass in the DFT code, 6 runs (120 atoms): 245 to 860 s each on 16 vCPUs (AMD EPYC, Intel Xeon).", "levels of the glass in the DFT code, once with HSE06 and twice with dielectric-dependent PBE0, 6 runs (120 atoms): 356 to 1,437 s each on 16 vCPUs (AMD EPYC, Intel Xeon).", "melt and quench of the insulator on the channel with PET-MAD, 10 runs (297 atoms): 1,451 to 3,775 s each on 16 vCPUs (AMD EPYC).", "r²SCAN relaxation of the stack in the DFT code, 10 runs (387 atoms): 356 to 854 s each on 16 vCPUs (Intel Xeon)."]}